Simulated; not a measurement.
{"formula": "Ba3Lu4O9", "space_group": "R32", "property": "shifts of the vibrations at Γ with pressure", "method": {"name": "harmonic modes at Γ, from force constants by perturbation theory in r²SCAN, in cells with 2% less and more volume, with the shape and atoms relaxed", "program": "The DFT code, with our own scripts for the modes and their slopes", "known_error": "In our tests on 14 insulators without moments, half of 62 measured slopes, all under 10 cm⁻¹ per GPa, were met within 0.4, and nine in ten within 1.1."}, "notes": ["A Grüneisen parameter is −d ln ν/d ln V, and a slope is that times the frequency over the bulk modulus, both at zero pressure and 0 K.", "Under 50 cm⁻¹ neither a Grüneisen parameter nor a slope counts as a value, since a small error in the forces can change them much.", "In our tests, two codes' Grüneisen parameters differed by up to 0.15 for lines above 170 cm⁻¹, and mostly by up to 0.4 for those from 90 to 150, and none under 90 was compared. For a line near 90 cm⁻¹ that pressure softens fast, they were −5.9 and −4.4.", "Polar modes are taken at their transverse frequencies.", "The remaining notes are on the crystal's structure and ground state.", "The gap in r²SCAN is typically 20 to 30% too narrow, by our tests."], "structure": {"cell": {"a": 5.999, "c": 24.889}, "sites": [["Ba", "3a", 0, 0, 0], ["Ba", "6c", 0, 0, 0.4183], ["Lu", "6c", 0, 0, 0.157], ["Lu", "6c", 0, 0, 0.2819], ["O", "9d", 0.5498, 0, 0], ["O", "18f", 0.0121, 0.4611, 0.4436]], "relaxed_in": "r²SCAN", "starting_structure": "a calculated one from the Open Quantum Materials Database"}, "values": {"highest_mode_slope_cm-1_per_GPa": 7.7, "highest_mode_gruneisen_parameter": 1.31, "least_gruneisen_parameter_of_modes_from_50_cm-1": 0.43, "modes": [{"frequency_cm-1": 25, "symmetry": "A2", "allowed_in": "infrared", "gruneisen_parameter": null, "slope_cm-1_per_GPa": null, "kinetic_energy_and_motion": "Ba 73%, O 20%"}, {"frequency_cm-1": 74, "symmetry": "E", "allowed_in": "Raman and infrared", "gruneisen_parameter": 3.2, "slope_cm-1_per_GPa": 2.0, "kinetic_energy_and_motion": "Ba 41%, Lu 38%, O 21%"}, {"frequency_cm-1": 78, "symmetry": "E", "allowed_in": "Raman and infrared", "gruneisen_parameter": 2.9, "slope_cm-1_per_GPa": 1.9, "kinetic_energy_and_motion": "Ba 82%, Lu 18%"}, {"frequency_cm-1": 78, "symmetry": "A2", "allowed_in": "infrared", "gruneisen_parameter": 5.9, "slope_cm-1_per_GPa": 3.9, "kinetic_energy_and_motion": "O 83%, Ba 17%"}, {"frequency_cm-1": 105, "symmetry": "E", "allowed_in": "Raman and infrared", "gruneisen_parameter": 2.7, "slope_cm-1_per_GPa": 2.4, "kinetic_energy_and_motion": "Ba 90%"}, {"frequency_cm-1": 109, "symmetry": "A1", "allowed_in": "Raman", "gruneisen_parameter": 1.9, "slope_cm-1_per_GPa": 1.8, "kinetic_energy_and_motion": "Ba 66%, Lu 33%"}, {"frequency_cm-1": 121, "symmetry": "A2", "allowed_in": "infrared", "gruneisen_parameter": 0.9, "slope_cm-1_per_GPa": 1.0, "kinetic_energy_and_motion": "Ba 74%, Lu 21%"}, {"frequency_cm-1": 126, "symmetry": "A1", "allowed_in": "Raman", "gruneisen_parameter": 1.6, "slope_cm-1_per_GPa": 1.7, "kinetic_energy_and_motion": "Lu 72%, O 18%"}, {"frequency_cm-1": 129, "symmetry": "E", "allowed_in": "Raman and infrared", "gruneisen_parameter": 2.1, "slope_cm-1_per_GPa": 2.3, "kinetic_energy_and_motion": "Lu 57%, Ba 30%"}, {"frequency_cm-1": 133, "symmetry": "E", "allowed_in": "Raman and infrared", "gruneisen_parameter": 2.7, "slope_cm-1_per_GPa": 3.1, "kinetic_energy_and_motion": "Lu 57%, O 27%, Ba 16%"}, {"frequency_cm-1": 156, "symmetry": "A1", "allowed_in": "Raman", "gruneisen_parameter": 2.3, "slope_cm-1_per_GPa": 3.0, "kinetic_energy_and_motion": "O 80%"}, {"frequency_cm-1": 158, "symmetry": "E", "allowed_in": "Raman and infrared", "gruneisen_parameter": 2.1, "slope_cm-1_per_GPa": 2.8, "kinetic_energy_and_motion": "O 77%, Lu 22%"}, {"frequency_cm-1": 186, "symmetry": "A2", "allowed_in": "infrared", "gruneisen_parameter": 1.15, "slope_cm-1_per_GPa": 1.8, "kinetic_energy_and_motion": "Lu 92%"}, {"frequency_cm-1": 186, "symmetry": "E", "allowed_in": "Raman and infrared", "gruneisen_parameter": 0.94, "slope_cm-1_per_GPa": 1.5, "kinetic_energy_and_motion": "Lu 96%"}, {"frequency_cm-1": 187, "symmetry": "A1", "allowed_in": "Raman", "gruneisen_parameter": 0.82, "slope_cm-1_per_GPa": 1.3, "kinetic_energy_and_motion": "Lu 56%, O 32%"}, {"frequency_cm-1": 204, "symmetry": "E", "allowed_in": "Raman and infrared", "gruneisen_parameter": 0.58, "slope_cm-1_per_GPa": 1.0, "kinetic_energy_and_motion": "O 73%, Lu 23%"}, {"frequency_cm-1": 210, "symmetry": "A1", "allowed_in": "Raman", "gruneisen_parameter": 1.95, "slope_cm-1_per_GPa": 3.5, "kinetic_energy_and_motion": "O 71%, Lu 26%"}, {"frequency_cm-1": 229, "symmetry": "E", "allowed_in": "Raman and infrared", "gruneisen_parameter": 0.75, "slope_cm-1_per_GPa": 1.4, "kinetic_energy_and_motion": "O 90%"}, {"frequency_cm-1": 250, "symmetry": "A2", "allowed_in": "infrared", "gruneisen_parameter": 1.62, "slope_cm-1_per_GPa": 3.4, "kinetic_energy_and_motion": "O 81%, Lu 17%; stretches Lu–O"}, {"frequency_cm-1": 275, "symmetry": "E", "allowed_in": "Raman and infrared", "gruneisen_parameter": 0.74, "slope_cm-1_per_GPa": 1.7, "kinetic_energy_and_motion": "O 90%"}, {"frequency_cm-1": 329, "symmetry": "E", "allowed_in": "Raman and infrared", "gruneisen_parameter": 0.63, "slope_cm-1_per_GPa": 1.8, "kinetic_energy_and_motion": "O 97%"}, {"frequency_cm-1": 344, "symmetry": "E", "allowed_in": "Raman and infrared", "gruneisen_parameter": 1.06, "slope_cm-1_per_GPa": 3.1, "kinetic_energy_and_motion": "O 100%; stretches Lu–O"}, {"frequency_cm-1": 408, "symmetry": "A2", "allowed_in": "infrared", "gruneisen_parameter": 0.43, "slope_cm-1_per_GPa": 1.5, "kinetic_energy_and_motion": "O 94%"}, {"frequency_cm-1": 411, "symmetry": "A1", "allowed_in": "Raman", "gruneisen_parameter": 0.91, "slope_cm-1_per_GPa": 3.2, "kinetic_energy_and_motion": "O 99%; stretches Lu–O"}, {"frequency_cm-1": 464, "symmetry": "E", "allowed_in": "Raman and infrared", "gruneisen_parameter": 1.87, "slope_cm-1_per_GPa": 7.4, "kinetic_energy_and_motion": "O 97%; stretches Lu–O"}, {"frequency_cm-1": 513, "symmetry": "E", "allowed_in": "Raman and infrared", "gruneisen_parameter": 1.59, "slope_cm-1_per_GPa": 6.9, "kinetic_energy_and_motion": "O 99%; stretches Lu–O"}, {"frequency_cm-1": 520, "symmetry": "E", "allowed_in": "Raman and infrared", "gruneisen_parameter": 2.18, "slope_cm-1_per_GPa": 9.6, "kinetic_energy_and_motion": "O 99%; stretches Lu–O"}, {"frequency_cm-1": 572, "symmetry": "A2", "allowed_in": "infrared", "gruneisen_parameter": 1.44, "slope_cm-1_per_GPa": 7.0, "kinetic_energy_and_motion": "O 99%; stretches Lu–O"}, {"frequency_cm-1": 632, "symmetry": "A1", "allowed_in": "Raman", "gruneisen_parameter": 1.11, "slope_cm-1_per_GPa": 6.0, "kinetic_energy_and_motion": "O 99%; stretches Lu–O"}, {"frequency_cm-1": 690, "symmetry": "A2", "allowed_in": "infrared", "gruneisen_parameter": 1.31, "slope_cm-1_per_GPa": 7.7, "kinetic_energy_and_motion": "O 99%; stretches Lu–O"}], "bulk_modulus_GPa": 118, "percent_change_of_axes_for_1_percent_of_volume": {"a": 0.33, "c": 0.33}}, "ground_state": {"method": "r²SCAN", "program": "dft", "energy_above_hull_meV_per_atom": 8, "magnetic_order": "none"}, "notes_on_the_results": {"notes": ["A separate calculation of its harmonic spectrum, by frozen waves, found no imaginary mode at its own wavevectors.", "The remaining notes are on the crystal's structure and ground state.", "The crystal lies 8 meV per atom above another structure of this formula, one from the Materials Project in space group R3."]}, "run_times": {"this_property": ["r²SCAN relaxation in a fixed cell, 5 runs (16 atoms, 196 k-points): from 19 s (2 steps) to 31 s (4 steps) on 16 vCPUs (AMD EPYC), summing to 1.9 min.", "r²SCAN DFPT Γ-point phonons with their ground state, 3 runs (16 atoms, 49 k-points): 44 to 52 s each on 16 vCPUs (AMD EPYC), summing to 2.4 min.", "Together these used 70 vCPU-minutes."]}}